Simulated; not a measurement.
{"formula": "CaB4O7", "space_group": "Pmn2_1", "property": "dielectric response", "method": {"name": "r²SCAN perturbation theory, at 0 K", "program": "dft", "known_error": "In our tests against measurements, in r²SCAN, electronic permittivities of main-group and closed-shell compounds were typically 4% too high (65 crystals), and static ones under 20 were 4% off (85, mostly measured at room temperature)."}, "notes": ["The indices and the reflectance, at normal incidence, hold well below the gap and above the vibrations, and the polarisability is by Clausius and Mossotti's relation. A single permittivity is a mean over directions, and the single index and the reflectance follow from the mean electronic permittivity. The principal indices are listed lowest first, and the birefringence is their spread.", "Tensors have x along a and y in the plane of a and b, and a Born tensor is that of the atom at its site's listed position, with a row for each direction of the field. An element's sites are numbered in the structure's order.", "The listed frequencies are harmonic, at Γ and transverse, with each degenerate set given once. Stability away from Γ wasn't calculated.", "The static permittivity is for a cell that keeps its shape, so it leaves out any part from a piezoelectric strain.", "The remaining notes are on the crystal's structure and ground state.", "A real form can lie above another if it is made at high pressure or temperature. DFT can also misrank two forms, as r²SCAN puts rutile above anatase, and hcp Co above bcc.", "The gap in r²SCAN is typically 20 to 30% too narrow, by our tests."], "caution": "The crystal's structure or ground state is in some doubt; see the notes after the results.", "values": {"static_permittivity": 11.3, "electronic_permittivity": 3.02, "ionic_permittivity": 8.27, "refractive_index": 1.74, "principal_refractive_indices": [1.736, 1.739, 1.742], "birefringence": 0.006, "reflectance_below_the_gap": 0.073, "electronic_polarisability_Å3_per_formula_unit": 9.32, "static_permittivity_tensor": [[9.94, 0, 0], [0, 13.5, 0], [0, 0, 10.5]], "electronic_permittivity_tensor": [[3.02, 0, 0], [0, 3.02, 0], [0, 0, 3.04]], "born_charges_e": [{"site": "Ca", "mean": 2.57, "tensor": [[2.59, 0, 0], [0, 2.58, -0.03], [0, -0.04, 2.54]]}, {"site": "B1", "mean": 2.52, "tensor": [[2.58, -0.14, -0.21], [0.04, 2.54, -0.08], [0.04, 0.01, 2.43]]}, {"site": "B2", "mean": 2.47, "tensor": [[2.47, -0.03, 0.1], [-0.21, 2.4, -0.07], [-0.09, 0.01, 2.55]]}, {"site": "O1", "mean": -1.79, "tensor": [[-2.59, 0, 0], [0, -1.42, -0.18], [0, -0.17, -1.37]]}, {"site": "O2", "mean": -1.76, "tensor": [[-1.78, -0.15, 0.42], [-0.2, -1.41, 0.3], [0.39, 0.24, -2.1]]}, {"site": "O3", "mean": -1.81, "tensor": [[-1.81, 0.46, 0.16], [0.55, -2.25, 0.13], [0.06, 0.14, -1.37]]}, {"site": "O4", "mean": -1.8, "tensor": [[-1.45, -0.37, -0.3], [-0.36, -1.86, 0.21], [-0.34, 0.12, -2.09]]}], "infrared_active_frequencies_cm-1": [110, 129, 143, 148, 164, 173, 262, 277, 283, 286, 292, 305, 367, 443, 455, 470, 502, 511, 517, 572, 586, 616, 635, 645, 655, 657, 670, 731, 747, 764, 803, 809, 813, 822, 830, 899, 901, 908, 938, 962, 979, 986, 999, 1034, 1063, 1067, 1073, 1078, 1110, 1155, 1215, 1344], "permittivity_that_each_adds": [0.05, 2.6, 0.02, 0.07, 1.49, 1.54, 0.0, 0.0, 0.0, 0.0, 0.01, 0.02, 0.02, 0.0, 0.01, 0.0, 0.0, 0.0, 0.02, 0.03, 0.0, 0.0, 0.03, 0.02, 0.1, 0.08, 0.01, 0.05, 0.08, 0.46, 0.0, 0.27, 0.06, 0.04, 0.04, 0.07, 0.03, 0.19, 0.01, 0.09, 0.0, 0.04, 0.17, 0.33, 0.0, 0.0, 0.07, 0.03, 0.0, 0.04, 0.07, 0.0], "other_optical_frequencies_cm-1": [154, 219, 261, 319, 414, 504, 542, 622, 663, 741, 770, 812, 936, 1004, 1068, 1098, 1193], "highest_polar_longitudinal_frequency_cm-1": 1345}, "structure": {"cell": {"a": 10.583, "b": 4.367, "c": 4.192}, "sites": [["Ca", "2a", 0, 0.1955, 0], ["B", "4b", 0.1206, 0.6731, 0.4933], ["B", "4b", 0.2493, 0.8218, 0.0164], ["O", "2a", 0, 0.7831, 0.6033], ["O", "4b", 0.1336, 0.7229, 0.1529], ["O", "4b", 0.1378, 0.3522, 0.5704], ["O", "4b", 0.2251, 0.8629, 0.6571]], "relaxed_in": "r²SCAN", "starting_structure": "a calculated one from the Materials Project"}, "ground_state": {"method": "r²SCAN", "program": "dft", "energy_above_hull_meV_per_atom": 6, "magnetic_order": "none"}, "notes_on_the_results": {"notes": ["Of the 8.27 that the ions add to the mean permittivity, 2.60 comes from the vibration at 129 cm⁻¹ (kinetic energy 78% Ca and 17% O), 1.54 from that at 173 cm⁻¹ (75% Ca and 20% O) and 1.49 from that at 164 cm⁻¹ (75% Ca and 20% O). The polar vibrations' mean frequency, weighted by what each adds and taken over inverse squares, is 174 cm⁻¹.", "The lowest optical vibration's kinetic energy is 97% Ca, and the highest one's 67% B and 33% O.", "The remaining notes are on the crystal's structure and ground state.", "The crystal lies 6 meV per atom above another structure of this formula, one from the Materials Project in space group P2_1/c."]}, "run_times": {"this_property": ["r²SCAN DFPT Γ-point phonons, permittivity and Born charges with their ground state (24 atoms, 60 k-points, further k-points of its own for the field's response): 46 s on 16 vCPUs (AMD EPYC)."]}}